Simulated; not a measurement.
{"formula": "HoPdAs", "space_group": "Pnma", "property": "optical response and colour of a metal", "method": {"name": "r²SCAN", "program": "our DFT code", "known_error": "In our tests on 21 metals, its reflectance near 633 nm missed the measured one by 4 percentage points in the median, but by 19 to 28 in copper, TiN and AuAl₂, and in an earlier test by 38 in VN."}, "notes": ["The spectrum is that of independent particles, without local fields or spin–orbit coupling. The free electrons' damping isn't calculated, but taken as 0.1 eV. The transitions between bands are smeared by 0.1 eV, and their lifetimes, which would smooth peaks and dips, are left out.", "A reflectance is a flat surface's at normal incidence, and the colour is that of its mirror reflection in daylight. They and ε are means over polarisations. The film is free-standing and has that mean ε, and the sunlight is AM1.5G. The sphere is far smaller than the wavelength, and a value for a range is a mean over photon energy.", "The 4f electrons of Ho are held in the core, so every transition from or to them is missing.", "The remaining notes are on the crystal's structure and ground state.", "Ho is calculated as trivalent, with its 4f electrons held in the core, so their moment and levels are left out. Its PAW file is pslibrary's, regenerated with an added f projector that was set by agreement with VASP."], "caution": "Some of these results are doubtful; see the notes after them.", "values": {"unscreened_plasma_energy_of_free_electrons_eV": null, "polarisation_of_plasmon_and_onset": "none, as they are those of the mean ε", "lowest_plasmon_eV": null, "interband_onset_eV": null, "reflectance_percent": {"450 nm": 44, "550 nm": 47, "633 nm": 47, "650 nm": 47}, "permittivity_at_633_nm": {"ε1": 15, "ε2": 18}, "interband_ε2": {"0.5 eV": 7.5, "0.75 eV": 6.1, "1 eV": 13, "1.25 eV": 12, "1.5 eV": 13, "2 eV": 18, "3 eV": 15, "5 eV": 8.8}, "colour_CIELAB": {"L*": 74, "a*": -1, "b*": 3, "C*": 3}, "sunlight_absorbed_by_an_opaque_piece_percent": 55, "daylight_through_a_10_nm_film_percent": 24, "width_of_hyperbolic_range_eV": 0.0, "absorption_of_a_small_sphere_in_water_um2_per_um3": {"400 to 700 nm": 10, "700 to 1350 nm": 2.7}, "mean_interband_ε2_from_800_to_2500_nm": 10}, "structure": {"cell": {"a": 7.023, "b": 4.091, "c": 7.889}, "sites": [["Ho", "4c", 0.0325, 0.25, 0.1928], ["Pd", "4c", 0.1417, 0.25, 0.5632], ["As", "4c", 0.2456, 0.25, 0.8799]], "relaxed_in": "r²SCAN", "starting_structure": "a calculated one from the Materials Project"}, "ground_state": {"method": "r²SCAN", "program": "our DFT code", "energy_above_hull_meV_per_atom": 0, "magnetic_order_without_4f_moments": "none"}, "notes_on_the_results": {"notes": ["In this method it is a semimetal, whose few free carriers depend on how the Fermi level is smeared. Their plasma energy comes out about 0.6 eV (0.3 along a, 0.8 along b and 0.5 along c), which is too rough to count as a value, and the plasmon gets none either.", "Up to 8 eV, the mean ε₂ of the transitions between bands has a local peak of 19 at 2.2 eV. It is already over 1 at 0.3 eV, the lowest energy that is looked at, so no onset is given.", "At 633 nm, depending on the polarisation, it reflects 46% along a, 44% along b and 51% along c, a contrast of 7 points.", "The absorption of a small sphere of it in water has no strong, clear peak between 0.5 and 5 eV, but rises to 46 μm² per μm³ by 5 eV. The sphere's plasmon needs ε₁ near −3.5 and a small ε₂.", "From 5.02 eV to 5.64 eV, ε₁ is negative for one polarisation and positive for another, and that is the widest of several such stretches. But to count as hyperbolic it has to be larger in size than ε₂ in both, and no such range is 0.05 eV wide. Within that stretch it comes nearest at 5.16 eV, where ε is −0.78 + 8.4i along a, 0.85 + 8.4i along b and 2.3 + 8.5i along c.", "The remaining notes are on the crystal's structure and ground state.", "Learned potentials relaxed some other structures of this formula and put them higher, and DFT didn't calculate them, so one may still be lower.", "The ground state's bands, in r²SCAN, touch or overlap only slightly, and that functional can close a real gap."]}, "run_times": {"this_property": ["Our DFT code, r²SCAN single point with independent-particle optics (12 atoms, 270 k-points, 106 empty bands): 60 min on 4 vCPUs (AMD EPYC)."]}}